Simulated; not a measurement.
{"material": "amorphous La₄₇Hf₃₀Al₂₃ oxide", "family": "amorphous high-κ oxides", "design": {"base": "La", "second": "Hf", "second_percent": 30, "third": "Al", "third_percent": 23, "fourth": null, "fourth_percent": 0, "nitrogen": 0}, "nominal_atomic_percent": {"Al": 8.68, "Hf": 11.32, "La": 17.74, "O": 62.26}, "method": "One cell of this glass, which learned potentials quenched from the melt and DFT then relaxed. One cell's values scatter about the glass's. Springs kept the hot anions from pairing. So fast a quench leaves more disorder than a real glass has, and the composition may really crystallise or unmix. VASP then calculated the cells in r²SCAN+rVV10 at one k-point, without spin. A cell counts as relaxed if no force is over 0.15 eV/Å. A learned potential proposes how the ions follow a strain or a field, and directions in which it slides are pinned. That can leave one cell's modulus a fifth too high. The moduli are Voigt's averages, an upper bound. Neighbours are counted within 1.32 times the cation's usual distance to its three nearest anions, and their means are over the cations. The mean bond length averages each kind of bond's median. The formation energy is from the elements' crystals and molecules, whose runs had their own cutoff and k-meshes, with no correction. The electrons' responses are plain r²SCAN's. The spectrum is of independent electrons on a finer mesh, with the empty bands raised by HSE06's shift. Tauc's line is fitted where α is 30,000 to 200,000 per cm, and no gap is given where it ends well below the cells' lowest transitions. The index is at 633 nm, from ε∞ in a finite field, with that spectrum's dispersion.", "check_against_measurements": {"summary": "Against measurements on dense films and bulk glasses of oxides and oxynitrides, this method's mean error, and its root-mean-square error in a change, were: density 1% low and 5% (45 cases); Young's modulus 18% low and 21% (29 cases); index 1% high and 3% (34 cases); dielectric constant κ 3% low and 37% (76 cases); Tauc gap 13% low and 23% (31 cases, and 1 with no value). Over amorphous materials of all sorts, they were 1% high and 2% for 50 bond lengths, and 1% high and 13% for 53 coordination numbers. No formation energy or thermal conductivity was compared.", "properties": {"density": {"bar": "met", "least_change_taken_as_resolved": "12%"}, "Young's modulus": {"bar": "missed, with an error in a change of 21% (23% among films), against a bar of 11% and 64% for predicting no change", "least_change_taken_as_resolved": "26%"}, "refractive index": {"bar": "missed, with an error in a change of 4.1% among films, against a bar of 3.5% and 19% for predicting no change", "least_change_taken_as_resolved": "7%"}, "dielectric constant κ": {"bar": "missed, with an error in a change of 37% (45% among films), against a bar of 15% and 90% for predicting no change", "least_change_taken_as_resolved": "57%"}, "Tauc gap": {"bar": "missed, with an error in a change of 23%, against a bar of 9% and 39% for predicting no change", "least_change_taken_as_resolved": "26%"}, "mean bond length": {"bar": "missed, with an error in a change of 2.7% among films, against a bar of 2% and 22% for predicting no change", "least_change_taken_as_resolved": "4%"}, "mean coordination number": {"bar": "missed, with an error in a change of 13% (15% among films), against a bar of 10% and 69% for predicting no change", "least_change_taken_as_resolved": "17%"}}}, "known_limit": "In the comparison with measurements, five of nine films with much La or Zr had a calculated κ of 1.6 to 1.8 times the measured one, though two of LaLuO₃ had a third too little. So a rise in κ that comes from adding either may not be real.", "atoms_in_the_cell": {"Al": 8, "Hf": 11, "La": 18, "O": 61}, "density_g_per_cm3": 6.775, "youngs_modulus_gpa": 103.88, "mean_coordination": 6.216, "mean_bond_length_angstrom": 2.28, "formation_energy_ev_per_atom": -3.676, "static_dielectric_constant": 21.805, "refractive_index": 2.01, "tauc_gap_ev": 5.609, "bulk_modulus_gpa": 94.944, "shear_modulus_gpa": 39.419, "electronic_dielectric_constant": 3.934, "hse06_gap_between_levels_at_gamma_ev": 5.173, "failures": [], "structure_from_the_learned_potential": {"cubic_cell_side_angstrom": 11.168, "positions_angstrom": {"Al": [[5.482, 1.064, 6.99], [8.886, 8.166, 2.983], [2.585, 4.591, 2.235], [3.201, 7.122, 3.663], [6.555, 2.831, 3.284], [10.826, 4.149, 7.81], [7.302, 8.418, 5.223], [7.96, 1.504, 5.518]], "Hf": [[6.77, 1.277, 0.41], [1.111, 3.916, 10.884], [8.518, 11.112, 2.773], [8.789, 4.547, 5.074], [3.446, 2.003, 4.479], [0.102, 6.593, 2.827], [0.998, 9.706, 8.572], [7.864, 3.333, 8.503], [6.964, 9.153, 0.493], [2.306, 6.149, 8.931], [2.933, 1.043, 0.908]], "La": [[0.075, 2.448, 2.913], [3.446, 7.922, 0.41], [8.26, 10.252, 8.202], [3.496, 8.738, 6.382], [4.652, 10.696, 9.527], [10.924, 0.883, 6.011], [5.235, 10.239, 3.542], [10.481, 7.651, 6.31], [1.751, 4.897, 5.67], [5.114, 4.685, 6.304], [2.275, 1.998, 8.112], [8.406, 4.275, 0.696], [1.066, 9.982, 3.034], [6.084, 6.043, 2.931], [6.632, 6.551, 9.526], [10.513, 7.893, 10.806], [10.542, 1.114, 10.415], [4.768, 3.778, 10.425]], "O": [[10.304, 0.262, 3.555], [1.063, 9.184, 6.473], [5.147, 3.34, 4.158], [3.84, 0.979, 2.755], [11.139, 3.315, 9.298], [6.288, 2.864, 1.589], [5.448, 8.588, 10.392], [9.485, 6.738, 1.86], [7.087, 2.804, 10.321], [2.058, 8.121, 9.453], [0.882, 5.849, 10.454], [1.095, 0.794, 1.764], [5.794, 8.226, 1.931], [6.829, 2.254, 6.66], [3.212, 8.889, 3.743], [4.028, 6.182, 10.042], [1.821, 1.743, 10.465], [1.643, 1.028, 4.609], [0.353, 0.426, 8.199], [7.11, 5.314, 5.671], [7.827, 4.121, 3.281], [0.517, 5.707, 7.597], [6.456, 5.54, 0.469], [3.191, 6.434, 7.123], [10.431, 8.599, 8.41], [4.591, 0.646, 5.508], [7.071, 10.795, 10.365], [10.459, 8.336, 3.829], [7.83, 9.621, 3.984], [5.604, 8.763, 5.371], [0.115, 10.043, 10.448], [0.516, 3.106, 6.644], [7.834, 7.163, 4.016], [9.194, 4.263, 7.141], [2.896, 3.506, 0.897], [8.162, 8.112, 10.405], [8.844, 9.377, 1.622], [8.514, 4.92, 9.683], [4.372, 6.3, 4.635], [3.27, 3.163, 6.19], [8.744, 0.121, 6.178], [1.032, 7.982, 1.65], [10.71, 3.085, 0.733], [8.701, 1.298, 1.23], [0.887, 4.962, 1.895], [8.247, 8.338, 6.673], [9.302, 2.562, 5.002], [2.277, 3.584, 3.635], [6.594, 10.855, 1.744], [2.595, 4.103, 9.244], [6.079, 4.465, 8.464], [2.912, 10.396, 8.04], [4.585, 1.734, 8.345], [3.211, 10.291, 0.522], [6.071, 10.699, 7.638], [1.605, 6.777, 4.263], [3.488, 6.123, 2.184], [8.844, 1.575, 8.736], [10.484, 5.465, 4.553], [7.209, 1.268, 3.911], [4.753, 1.362, 11.093]]}}, "structure_relaxed_by_dft": {"cubic_cell_side_angstrom": 11.15, "positions_angstrom": {"Al": [[5.484, 1.062, 6.974], [8.863, 8.145, 2.976], [2.579, 4.573, 2.234], [3.193, 7.108, 3.654], [6.545, 2.813, 3.275], [10.801, 4.153, 7.799], [7.286, 8.383, 5.224], [7.957, 1.494, 5.513]], "Hf": [[6.759, 1.282, 0.412], [1.11, 3.916, 10.866], [8.504, 11.085, 2.768], [8.769, 4.55, 5.058], [3.443, 1.995, 4.467], [0.102, 6.584, 2.818], [0.987, 9.695, 8.554], [7.853, 3.334, 8.482], [6.961, 9.143, 0.487], [2.306, 6.147, 8.92], [2.933, 1.05, 0.907]], "La": [[0.039, 2.453, 2.911], [3.446, 7.908, 0.42], [8.262, 10.218, 8.211], [3.466, 8.74, 6.356], [4.649, 10.685, 9.513], [10.914, 0.872, 6.01], [5.232, 10.222, 3.542], [10.453, 7.633, 6.298], [1.736, 4.893, 5.656], [5.084, 4.66, 6.316], [2.273, 1.998, 8.108], [8.402, 4.272, 0.705], [1.068, 9.98, 3.046], [6.069, 6.01, 2.958], [6.649, 6.543, 9.52], [10.516, 7.866, 10.789], [10.517, 1.126, 10.401], [4.782, 3.796, 10.434]], "O": [[10.283, 0.257, 3.569], [1.023, 9.207, 6.441], [5.136, 3.339, 4.143], [3.842, 0.965, 2.745], [11.105, 3.325, 9.29], [6.257, 2.862, 1.583], [5.449, 8.587, 10.363], [9.462, 6.716, 1.847], [7.107, 2.807, 10.308], [2.051, 8.118, 9.447], [0.871, 5.854, 10.433], [1.091, 0.815, 1.768], [5.807, 8.202, 1.932], [6.825, 2.253, 6.647], [3.215, 8.874, 3.702], [4.02, 6.181, 10.033], [1.803, 1.753, 10.455], [1.66, 0.987, 4.621], [0.342, 0.426, 8.194], [7.063, 5.286, 5.633], [7.826, 4.096, 3.261], [0.517, 5.709, 7.582], [6.426, 5.525, 0.461], [3.198, 6.447, 7.117], [10.415, 8.572, 8.393], [4.602, 0.639, 5.489], [7.078, 10.786, 10.347], [10.441, 8.319, 3.815], [7.805, 9.578, 3.968], [5.587, 8.728, 5.375], [0.083, 10.035, 10.419], [0.514, 3.104, 6.639], [7.856, 7.119, 4.035], [9.175, 4.283, 7.122], [2.901, 3.483, 0.905], [8.165, 8.124, 10.368], [8.837, 9.357, 1.617], [8.518, 4.931, 9.66], [4.347, 6.268, 4.628], [3.25, 3.15, 6.174], [8.734, 0.099, 6.161], [1.034, 7.965, 1.636], [10.674, 3.101, 0.737], [8.692, 1.304, 1.249], [0.89, 4.951, 1.88], [8.216, 8.294, 6.686], [9.282, 2.569, 4.997], [2.258, 3.562, 3.629], [6.587, 10.836, 1.737], [2.588, 4.106, 9.235], [6.081, 4.46, 8.45], [2.902, 10.391, 8.019], [4.585, 1.748, 8.318], [3.217, 10.283, 0.504], [6.074, 10.683, 7.633], [1.596, 6.783, 4.257], [3.476, 6.107, 2.181], [8.833, 1.57, 8.702], [10.487, 5.429, 4.523], [7.2, 1.253, 3.904], [4.749, 1.367, 11.064]]}}, "run_times": ["melt and quench on the learned potential PET-MAD-S 1.6 (with VASP's single points, to correct its pressure), 6 runs (98 to 101 atoms): 4,221 to 10,005 s each on 4 vCPUs (AMD EPYC, Intel Xeon).", "r²SCAN+rVV10 relaxation in VASP, 6 runs (98 to 101 atoms): 419 to 1,630 s each on 16 vCPUs (AMD EPYC, Intel Xeon).", "r²SCAN response to a field in VASP, 4 runs (98 to 101 atoms): 1,886 to 6,066 s each on 16 vCPUs (AMD EPYC, Intel Xeon).", "r²SCAN+rVV10 force constants in VASP, 4 runs (98 to 101 atoms): 1,021 to 2,102 s each on 16 vCPUs (AMD EPYC, Intel Xeon).", "r²SCAN+rVV10 elastic constants in VASP, 6 runs (98 to 101 atoms): 1,782 to 4,962 s each on 16 vCPUs (AMD EPYC, Intel Xeon).", "HSE06 levels in VASP, 4 runs (98 to 101 atoms): 327 to 574 s each on 16 vCPUs (AMD EPYC, Intel Xeon).", "r²SCAN optical spectrum in VASP, 4 runs (98 to 101 atoms): 981 to 1,222 s each on 16 vCPUs (AMD EPYC)."]}